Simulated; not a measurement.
{"formula": "HoRh2", "space_group": "Fd-3m", "property": "relaxed structure and ground state", "method": {"name": "optB86b-vdW", "program": "VASP 6.6.1", "in_general": "The crystal is relaxed with density functional theory in VASP, a plane-wave PAW code, using optB86b-vdW, a nonlocal van der Waals functional, with spin. DFT starts from a learned potential's guess (PET-MAD or PET-OMat) where that lies near the starting structure, and from the starting structure too where the guess goes far. A few collinear magnetic orders are tried wherever a moment survives, and the relaxation keeps the starting symmetry unless such an order lowers it. All this is at 0 K, for perfectly ordered crystals, without zero-point energy, spin–orbit coupling or a Hubbard U. VASP gives the energies, forces and stresses, and our own optimiser moves the atoms and the cell, with the stress corrected for the finite cutoff.", "caveats": ["Holding 4f in the core can leave false steps in formation energy against La and Lu, which keep it in the valence. We haven't measured them in optB86b-vdW. A frozen 4f shell overstates the lanthanides' contraction. In our r²SCAN tests against measured cells, insulators' volumes were typically 2% too large with Pr or Nd and 1 to 2% too small with Dy to Tm, against 0.5% too large with Y, La or Lu.", "Our PAW files hold the 4f electrons of Ho in the core, as those of a trivalent ion, so its 4f moments and levels are left out unless a method treats that shell by name."]}, "notes": ["Ho is calculated as trivalent, with its 4f electrons held in the core, so their moment and levels are left out.", "Holding 4f in the core can leave false steps in formation energy against La and Lu, which keep it in the valence. We haven't measured them in optB86b-vdW. A frozen 4f shell overstates the lanthanides' contraction. In our r²SCAN tests against measured cells, insulators' volumes were typically 2% too large with Pr or Nd and 1 to 2% too small with Dy to Tm, against 0.5% too large with Y, La or Lu."], "values": {"volume_Å3_per_atom": 17.28, "density_g_per_cm3": 11.88, "formation_energy_eV_per_atom": -0.77, "band_gap_eV": 0.0, "magnetic_order_without_4f_moments": "none"}, "structure": {"origin_choice": 2, "cell": {"a": 7.457}, "sites": [["Ho", "8a", 0.125, 0.125, 0.125], ["Rh", "16d", 0.5, 0.5, 0.5]], "relaxed_in": "optB86b-vdW", "starting_structure": "a measured one from the Crystallography Open Database", "before_relaxation": {"space_group": "Fd-3m", "origin_choice": 2, "cell": {"a": 7.425}, "sites": [["Ho", "8a", 0.125, 0.125, 0.125], ["Rh", "16d", 0.5, 0.5, 0.5]]}}, "measured": ["Measured at an unlisted temperature: a = 7.425 Å (Loebich and Raub, Journal of the Less-Common Metals 46, 1, 1976; COD 1522391). The relaxed volume is 1.3% larger."], "notes_on_the_results": {"notes": ["Relaxed HoRh₂: space group Fd-3m, 6 atoms in the primitive cell, 17.28 Å³ per atom, 11.88 g/cm³", "Neighbours: Ho has 12 Rh at 3.09 Å and 4 Ho at 3.23 Å. Rh has 6 Rh at 2.64 Å and 6 Ho at 3.09 Å [icosahedron].", "Formation energy: −0.770 eV per atom, from hcp Ho (space group P6_3/mmc) and fcc Rh (space group Fm-3m).", "Magnetism: no moments. No lower state came from starting with parallel spins. Ho's 4f moment is left out, since its 4f electrons are held in the core.", "Band gap (optB86b-vdW): none, so it is a metal. The density of states at the Fermi level, averaged over about 0.1 eV, is 0.50 per eV per atom."]}, "run_times": {"this_calculation": ["VASP, optB86b-vdW single point, 4 runs (6 atoms): from 26 s (4×4×4 k-mesh, spin-polarised, light settings) to 49 s (6×6×6 k-mesh, spin-polarised, light settings) on 16 vCPUs, summing to 2.4 min.", "The learned potential PET-OMat, finite-difference Hessian to precondition DFT's relaxation (6 atoms): 7 s on 4 vCPUs (Intel Xeon).", "VASP, optB86b-vdW relaxation (6 atoms, 6×6×6 k-mesh, 3 steps): 87 s on 16 vCPUs (AMD EPYC).", "VASP, optB86b-vdW single point with band energies (6 atoms, 432 k-points, bands at 45 k-points): 58 s on 16 vCPUs (AMD EPYC).", "Together these used 78 vCPU-minutes."]}}